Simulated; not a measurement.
{"formula": "La8Rh3IrAu4", "space_group": "R-3m", "property": "optical response and colour of a metal", "method": {"name": "r²SCAN", "program": "dft", "known_error": "In our tests on 21 metals, its reflectance near 633 nm missed the measured one by 4 percentage points in the median, but by 19 to 28 in copper, TiN and AuAl₂, and in an earlier test by 38 in VN."}, "notes": ["The spectrum is that of independent particles, without local fields or spin–orbit coupling. The free electrons' damping isn't calculated, but taken as 0.1 eV. The transitions between bands are smeared by 0.1 eV, and their lifetimes, which would smooth peaks and dips, are left out.", "A reflectance is a flat surface's at normal incidence, and the colour is that of its mirror reflection in daylight. They and ε are means over polarisations. The film is free-standing and has that mean ε, and the sunlight is AM1.5G. The sphere is far smaller than the wavelength, and a value for a range is a mean over photon energy. The dip is the lowest clear local minimum from 390 to 750 nm, and its place is only rough.", "r²SCAN puts the filled d bands of Au too high, so any transitions from them begin too low, in a true metal by some tenths of an eV. r²SCAN misplaces the f levels of La, so the transitions from or to them are unreliable.", "The lowest plasmon is taken as the first energy at which ε₁ rises through zero with an ε₂ under 2, or under 5 if that zero is sharp. The strongest peak of energy loss can lie far higher. Over 8 eV ε₁ often grazes zero, so the plasmon can be many eV wide, and another zero could have counted. Its energy hasn't been tested against measurement."], "values": {"unscreened_plasma_energy_of_free_electrons_eV": 3.43, "least_unscreened_plasma_energy_over_polarisations_eV": 3.23, "polarisation_of_plasmon_and_onset": "along c", "lowest_plasmon_eV": 11.05, "interband_onset_eV": null, "reflectance_percent": {"450 nm": 44, "550 nm": 51, "633 nm": 63, "650 nm": 63}, "permittivity_at_633_nm": {"ε1": -8.5, "ε2": 20}, "dip_in_reflectance": {"wavelength_nm": 420, "reflectance_percent": 42}, "interband_ε2": {"0.5 eV": 51, "0.75 eV": 19, "1 eV": 18, "1.25 eV": 25, "1.5 eV": 29, "2 eV": 18, "3 eV": 13, "5 eV": 6.9}, "plasmonic_quality_−ε1/ε2_at_633_nm": 0.42, "colour_CIELAB": {"L*": 78, "a*": 7, "b*": 9, "C*": 12}, "sunlight_absorbed_by_an_opaque_piece_percent": 44, "daylight_through_a_10_nm_film_percent": 32, "width_of_hyperbolic_range_eV": 0.0, "absorption_of_a_small_sphere_in_water_um2_per_um3": {"400 to 700 nm": 18, "700 to 1350 nm": 5.0}, "mean_interband_ε2_from_800_to_2500_nm": 25}, "structure": {"cell": {"a": 8.424, "c": 21.677}, "sites": [["La", "6c", 0, 0, 0.2397], ["La", "18h", 0.1661, 0.8339, 0.573], ["Rh", "9d", 0.5, 0, 0.5], ["Ir", "3b", 0, 0, 0.5], ["Au", "3a", 0, 0, 0], ["Au", "9e", 0.5, 0, 0]], "relaxed_in": "r²SCAN", "starting_structure": "a calculated one from the Alexandria database"}, "ground_state": {"method": "r²SCAN", "program": "dft", "energy_above_hull_meV_per_atom": 39, "magnetic_order": "none"}, "notes_on_the_results": {"notes": ["The free electrons' plasma energy is 3.43 eV (3.2 across c and 3.8 along c). The plasmon is given for light polarised along c, where the crystal conducts best. That polarisation's ε₁ first rises through zero at 0.85 eV, but with an ε₂ of 19 that is too damped to count as a plasmon. The lowest zero that is sharp, or has little loss, is the plasmon at 11.05 eV.", "Up to 8 eV, the mean ε₂ of the transitions between bands has local peaks of 29 at 1.5 eV and 16 at 3.2 eV. For light polarised along c, the ε₂ of the transitions between bands is already over 1 at 0.3 eV, the lowest energy that is looked at, so no onset is given. A clear window, in which it stays under 1 just above the plasmon, is looked for only where the plasmon lies under 5 eV.", "At 633 nm, depending on the polarisation, it reflects 64% across c and 60% along c, a contrast of 4 points.", "The absorption of a small sphere of it in water has no strong, clear peak between 0.5 and 5 eV, but rises to 75 μm² per μm³ by 5 eV. The sphere's plasmon needs ε₁ near −3.5 and a small ε₂.", "From 1.52 eV to 1.73 eV, ε₁ is negative for one polarisation and positive for another, and that is the widest of several such stretches. But to count as hyperbolic it has to be larger in size than ε₂ in both, and no such range is 0.05 eV wide. Within that stretch it comes nearest at 1.62 eV, where ε is 3.1 + 29i across c and −2.7 + 27i along c."]}, "run_times": {"this_property": ["r²SCAN single point with independent-particle optics (16 atoms, 5×5×5 k-mesh, 354 bands, k·p interpolation between the k-points): 9.3 min on 4 vCPUs (Intel Xeon)."]}}